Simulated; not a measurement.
{"formula": "Zr3Pd2", "space_group": "P4/mbm", "property": "electric field gradients and quadrupole couplings", "method": {"name": "r²SCAN", "program": "our DFT code", "known_error": "In our tests on 74 crystals, 83 quadrupole couplings of various elements lay typically 10% from the measured ones, and within 25% four times in five, though small ones can be far off."}, "notes": ["The gradients are for atoms at rest. Vzz is the tensor's principal value of largest size. A coupling is the size of eQVzz/h, for the isotope's tabulated quadrupole moment Q (Stone, IAEA, INDC(NDS)-0833, 2021). A site's number counts its element's sites in the structure's order.", "The gradient at Pd is what is left of large parts that cancel. In our repeats of gradients over 0.3 × 10²¹ V/m² that passed our other checks, our DFT code's and VASP's sizes differed by over a quarter at 3 of 36 sites of Pd and 12 of 55 of Pt."], "caution": "Some of these results are doubtful; see the notes after them.", "values": {"sites": {"Zr1": {"Vzz_1e21_V_per_m2": 5.43, "asymmetry": 0.0, "isotope": "91Zr", "quadrupole_coupling_size_MHz": 23.1, "highest_NQR_line_MHz": 6.94}, "Zr2": {"Vzz_1e21_V_per_m2": 2.03, "asymmetry": 0.3, "isotope": "91Zr", "quadrupole_coupling_size_MHz": 8.62, "highest_NQR_line_MHz": 2.54}, "Pd": {"Vzz_1e21_V_per_m2": 12.5, "asymmetry": 0.01, "Vzz_axis": "along c", "isotope": "105Pd", "quadrupole_coupling_size_MHz": 200, "highest_NQR_line_MHz": 59.9}}}, "structure": {"cell": {"a": 7.707, "c": 3.335}, "sites": [["Zr", "2a", 0, 0, 0], ["Zr", "4h", 0.1702, 0.6702, 0.5], ["Pd", "4g", 0.3726, 0.8726, 0]], "relaxed_in": "r²SCAN", "starting_structure": "a calculated one from the Alexandria database"}, "ground_state": {"method": "r²SCAN", "program": "our DFT code", "energy_above_hull_meV_per_atom": 55, "magnetic_order": "none"}, "notes_on_the_results": {"notes": ["By Löwdin's projections, Pd's d orbitals hold 9.19 electrons, and dxy + dx²−y² − (dxz + dyz)/2 − dz² is −0.07, with z along the axis of Vzz. These counts move charge from anions to cations, so they compare only between sites with like neighbours, and to about 0.03 electron. A positive imbalance makes Vzz more positive, but uneven p orbitals, which aren't counted, often outweigh it.", "At Zr1 and Zr2, a coarser mesh of k-points may change the gradient by up to a quarter, or by 0.04 × 10²¹ V/m² where it is small."]}, "run_times": {"this_property": ["Our DFT code, r²SCAN single point with electric field gradients, 2 runs (10 atoms): 9 s (980 k-points) and 17 s (1,944 k-points) on 16 vCPUs (AMD EPYC).", "Our DFT code, r²SCAN single point (10 atoms, 450 k-points): 29 s on 4 vCPUs (AMD EPYC).", "Together these used 8.9 vCPU-minutes."]}}